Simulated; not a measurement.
{"formula": "C8H6BrNS", "space_group": "P2_12_12_1", "property": "spin–orbit splittings at the band edges", "method": {"name": "r²SCAN with spin–orbit coupling", "program": "dft", "known_error": "In our tests on 11 semiconductors with no atom heavier than tellurium, r²SCAN's split-off energies were typically 5% under the measured ones (in Carrier and Wei, arXiv:cond-mat/0403409), while its gaps are usually too narrow, and its spin splittings have had only one test against measurement (Sakano et al., arXiv:1205.3005)."}, "notes": ["The bands, and so the gap, were made self-consistent with spin–orbit coupling, with no atom moved.", "Coordinates of k are in the reciprocal axes of the conventional cell.", "The remaining notes are on the crystal's structure and ground state.", "In a crystal of molecules, the gap in r²SCAN+rVV10 was typically 35 to 45% narrower than by G₀W₀ in our tests."], "structure": {"cell": {"a": 6.102, "b": 7.013, "c": 19.161}, "sites": [["C", "4a", 0.0671, 0.158, 0.0587], ["C", "4a", 0.0685, 0.0796, 0.8507], ["C", "4a", 0.066, 0.3507, 0.2595], ["C", "4a", 0.1027, 0.7853, 0.4116], ["C", "4a", 0.1244, 0.548, 0.6897], ["C", "4a", 0.1197, 0.9807, 0.4154], ["C", "4a", 0.1971, 0.9409, 0.8814], ["C", "4a", 0.2433, 0.6871, 0.7208], ["H", "4a", 0.0155, 0.0999, 0.0083], ["H", "4a", 0.1007, 0.0381, 0.0934], ["H", "4a", 0.1594, 0.7903, 0.879], ["H", "4a", 0.1765, 0.4003, 0.6946], ["H", "4a", 0.2183, 0.2378, 0.0505], ["H", "4a", 0.2014, 0.8373, 0.7163], ["N", "4a", 0.0923, 0.8739, 0.2079], ["S", "4a", 0.1786, 0.3039, 0.8654], ["Br", "4a", 0.0879, 0.6307, 0.0365]], "relaxed_in": "r²SCAN+rVV10", "starting_structure": "a measured one from the Crystallography Open Database"}, "values": {"r²SCAN_gap_without_the_coupling_eV": 2.34, "r²SCAN_gap_with_the_coupling_eV": 2.33, "valence_top_at": "zone-boundary point k = (0, 0.5, 0)", "conduction_bottom_at": "near k = (0, 0.25, 0)", "valence_spin_splitting_meV": 0, "valence_spin_splitting_coefficient_α_eV_Å": "under 0.05", "conduction_spin_splitting_meV": 1}, "ground_state": {"method": "r²SCAN+rVV10", "program": "dft", "energy_above_hull_meV_per_atom": 338, "magnetic_order": "none"}, "notes_on_the_results": {"notes": ["Without the coupling, neither edge is a threefold level that lies clear of the other bands, so no split-off energy is given.", "Spins at the valence edge: the band's two branches lie within 1 meV of each other. Near the zone-boundary point k = (0, 0.5, 0) they have no splitting that is linear in k, or one with a coefficient under 0.05 eV Å. The fit gives about 0.012, which is too small to be resolved here.", "Spins at the conduction edge: the band's two branches lie within 1 meV of each other. The edge is a valley away from the k-points at which time reversal makes them meet, so it has no linear coefficient.", "The remaining notes are on the crystal's structure and ground state.", "Its volume ends 5% smaller than in the measured structure from which it began. The calculation leaves out thermal and zero-point expansion."]}, "run_times": {"this_property": ["r²SCAN single point (68 atoms, 12 k-points): 48 s on 4 vCPUs (Intel Xeon).", "r²SCAN single point (68 atoms, 50 k-points): 35 s on 16 vCPUs (Intel Xeon).", "r²SCAN single point with band energies, 3 runs (68 atoms, 12 k-points): from 26 s (bands at 6 k-points) to 41 s (bands at 34 k-points) on 16 vCPUs (Intel Xeon), summing to 1.7 min.", "r²SCAN+SOC single point with band energies (68 atoms, 12 k-points, with a search for the band edges over many further k-points): 5.0 min on 16 vCPUs (Intel Xeon).", "Together these used 2.0 vCPU-hours."]}}